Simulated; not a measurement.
{"formula": "Tb5Ru19P12", "space_group": "P-62m", "property": "plasma frequency and Fermi velocity", "method": {"name": "r²SCAN", "program": "Our DFT code and BoltzTraP2 26.3.1", "known_error": "In our tests on 28 metals, its plasma frequencies missed the measured ones by 13% in the median and were mostly too high, most of all in the magnets Fe and FeSn, at 1.7 and 2.6 times the measured."}, "notes": ["BoltzTraP2 interpolated the bands from 272 irreducible k-points. The sums over the Fermi surface are at 300 K, without spin–orbit coupling. The plasma frequency is Drude's, unscreened. All electrons are taken to have one mean free path λ, which isn't calculated. Correlations that make electrons heavier are left out.", "The remaining notes are on the crystal's structure and ground state.", "Tb is calculated as trivalent, with its 4f electrons held in the core, so their moment and levels are left out. Its PAW file is pslibrary's, regenerated with an added f projector that was set by agreement with VASP."], "values": {"plasma_frequency_eV": 2.05, "rms_fermi_velocity_1e5_m_per_s": 2.4, "resistivity_times_mean_free_path_1e-16_ohm_m2": 30.0, "lowest_plasma_frequency_eV": 1.32, "highest_plasma_frequency_eV": 3.02, "resistivity_times_mean_free_path_along_best_axis_1e-16_ohm_m2": 14.0, "resistivity_times_mean_free_path_along_worst_axis_1e-16_ohm_m2": 69.5}, "structure": {"cell": {"a": 12.452, "c": 3.966}, "sites": [["Tb", "2c", "1/3", "2/3", 0], ["Tb", "3g", 0.1838, 0, 0.5], ["Ru", "1a", 0, 0, 0], ["Ru", "3f", 0.5548, 0, 0], ["Ru", "3g", 0.7169, 0, 0.5], ["Ru", "6j", 0.185, 0.8076, 0], ["Ru", "6k", 0.1254, 0.4922, 0.5], ["P", "3f", 0.3735, 0, 0], ["P", "3f", 0.8147, 0, 0], ["P", "6k", 0.1716, 0.6946, 0.5]], "relaxed_in": "r²SCAN", "starting_structure": "a calculated one from the Materials Project"}, "ground_state": {"method": "r²SCAN", "program": "our DFT code", "energy_above_hull_meV_per_atom": 0, "magnetic_order_without_4f_moments": "none"}, "notes_on_the_results": {"notes": ["The plasma frequency is 1.32 eV in the ab plane and 3.02 along c, with a root mean square of 2.05. On their own k-mesh, these sums have 0.41 states per eV and atom at the Fermi level.", "The resistivity times λ is 69.5 × 10⁻¹⁶ Ω m² in the ab plane and 14.0 along c, with a harmonic mean of 30.0."]}, "run_times": {"this_property": ["Our DFT code, r²SCAN single point with band energies, 7 runs (36 atoms, 160 k-points): from 44 s (bands at 28 k-points) to 4.5 min (bands at 320 k-points) on 16 vCPUs (AMD EPYC), summing to 18 min.", "BoltzTraP2, band interpolation and Boltzmann transport, 4 runs (36 atoms, 17 bands): from 3 s (28 irreducible k-points) to 6 s (272 irreducible k-points) on 4 vCPUs (AMD EPYC), summing to 16 s.", "Together these used 4.9 vCPU-hours."]}}